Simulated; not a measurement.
{"formula": "BeP2O6", "space_group": "C222_1", "property": "infrared spectrum", "method": {"name": "r²SCAN, from the harmonic vibrations at Γ and the Born charges", "program": "dft", "known_error": "In our tests of r²SCAN on 200 measured infrared and Raman lines of 41 crystals, half of the frequencies were within 1.6% and nine in ten within 7%, soft ones worst, but no intensity was compared with a measurement."}, "notes": ["By symmetry, the optical modes are 26A, seen in Raman spectra alone; and 27B1 + 26B2 + 26B3, seen in both Raman and infrared spectra.", "Only a few kinds of bond are examined in naming a mode's motion, so it may also stretch others.", "The lines are at their harmonic, transverse frequencies, and a negative one is imaginary. Stability away from Γ wasn't calculated. Intensities are areas, averaged over directions and for a mole of the formula as it's written. A relative one has the largest as 100, and is null where symmetry forbids the line. Brackets give the direction of the field that is absorbed. Only the main shares of the kinetic energy are given.", "The remaining notes are on the crystal's structure and ground state.", "A real form can lie above another if it is made at high pressure or temperature. DFT can also misrank two forms, as r²SCAN puts rutile above anatase, and hcp Co above bcc.", "The gap in r²SCAN is typically 20 to 30% too narrow, by our tests."], "caution": "Some of these results are doubtful; see the notes after them.", "values": {"infrared_active_lines": 79, "strongest_line_cm-1": 1001, "its_intensity_km_per_mol": 1088, "total_intensity_km_per_mol": 7689, "highest_polar_longitudinal_frequency_cm-1": 1419, "lines": [{"frequency_cm-1": -27, "symmetry": "B1 (∥ c)", "relative_intensity": 0, "raman_active": true, "kinetic_energy": "O 73%, P 26%"}, {"frequency_cm-1": -26, "symmetry": "B3 (∥ a)", "relative_intensity": 0, "raman_active": true, "kinetic_energy": "O 81%, P 18%"}, {"frequency_cm-1": 69, "symmetry": "B2 (∥ b)", "relative_intensity": 0, "raman_active": true, "kinetic_energy": "O 85%"}, {"frequency_cm-1": 74, "symmetry": "A", "relative_intensity": null, "raman_active": true, "kinetic_energy": "O 72%, P 24%"}, {"frequency_cm-1": 78, "symmetry": "B3 (∥ a)", "relative_intensity": 0, "raman_active": true, "kinetic_energy": "O 71%, P 27%"}, {"frequency_cm-1": 79, "symmetry": "B1 (∥ c)", "relative_intensity": 0, "raman_active": true, "kinetic_energy": "O 82%, P 17%"}, {"frequency_cm-1": 91, "symmetry": "B2 (∥ b)", "relative_intensity": 0, "raman_active": true, "kinetic_energy": "O 82%, P 15%"}, {"frequency_cm-1": 99, "symmetry": "B1 (∥ c)", "relative_intensity": 0, "raman_active": true, "kinetic_energy": "O 86%"}, {"frequency_cm-1": 109, "symmetry": "B1 (∥ c)", "relative_intensity": 0, "raman_active": true, "kinetic_energy": "O 85%"}, {"frequency_cm-1": 113, "symmetry": "A", "relative_intensity": null, "raman_active": true, "kinetic_energy": "O 73%, P 25%"}, {"frequency_cm-1": 127, "symmetry": "B2 (∥ b)", "relative_intensity": 0, "raman_active": true, "kinetic_energy": "O 78%, P 18%"}, {"frequency_cm-1": 128, "symmetry": "B3 (∥ a)", "relative_intensity": 0, "raman_active": true, "kinetic_energy": "O 93%"}, {"frequency_cm-1": 148, "symmetry": "B1 (∥ c)", "relative_intensity": 0, "raman_active": true, "kinetic_energy": "O 83%, P 17%"}, {"frequency_cm-1": 163, "symmetry": "B2 (∥ b)", "relative_intensity": 0, "raman_active": true, "kinetic_energy": "O 86%"}, {"frequency_cm-1": 176, "symmetry": "A", "relative_intensity": null, "raman_active": true, "kinetic_energy": "O 76%, P 22%"}, {"frequency_cm-1": 183, "symmetry": "B1 (∥ c)", "relative_intensity": 0, "raman_active": true, "kinetic_energy": "O 88%"}, {"frequency_cm-1": 185, "symmetry": "A", "relative_intensity": null, "raman_active": true, "kinetic_energy": "O 78%, P 19%"}, {"frequency_cm-1": 201, "symmetry": "B3 (∥ a)", "relative_intensity": 0, "raman_active": true, "kinetic_energy": "O 90%"}, {"frequency_cm-1": 210, "symmetry": "B2 (∥ b)", "relative_intensity": 0, "raman_active": true, "kinetic_energy": "O 87%"}, {"frequency_cm-1": 216, "symmetry": "A", "relative_intensity": null, "raman_active": true, "kinetic_energy": "O 86%"}, {"frequency_cm-1": 227, "symmetry": "B3 (∥ a)", "relative_intensity": 0, "raman_active": true, "kinetic_energy": "O 95%"}, {"frequency_cm-1": 238, "symmetry": "B1 (∥ c)", "relative_intensity": 0, "raman_active": true, "kinetic_energy": "O 76%, P 22%"}, {"frequency_cm-1": 248, "symmetry": "B2 (∥ b)", "relative_intensity": 0, "raman_active": true, "kinetic_energy": "O 85%"}, {"frequency_cm-1": 257, "symmetry": "B3 (∥ a)", "relative_intensity": 0, "raman_active": true, "kinetic_energy": "O 75%, P 23%"}, {"frequency_cm-1": 260, "symmetry": "A", "relative_intensity": null, "raman_active": true, "kinetic_energy": "O 96%"}, {"frequency_cm-1": 267, "symmetry": "B2 (∥ b)", "relative_intensity": 0, "raman_active": true, "kinetic_energy": "O 85%"}, {"frequency_cm-1": 283, "symmetry": "B1 (∥ c)", "relative_intensity": 0, "raman_active": true, "kinetic_energy": "O 75%, P 24%"}, {"frequency_cm-1": 292, "symmetry": "A", "relative_intensity": null, "raman_active": true, "kinetic_energy": "O 68%, P 22%"}, {"frequency_cm-1": 294, "symmetry": "B3 (∥ a)", "relative_intensity": 1, "raman_active": true, "kinetic_energy": "O 88%"}, {"frequency_cm-1": 309, "symmetry": "A", "relative_intensity": null, "raman_active": true, "kinetic_energy": "O 89%"}, {"frequency_cm-1": 341, "symmetry": "B1 (∥ c)", "relative_intensity": 0, "raman_active": true, "kinetic_energy": "O 87%"}, {"frequency_cm-1": 343, "symmetry": "B3 (∥ a)", "relative_intensity": 0, "raman_active": true, "kinetic_energy": "O 81%, P 16%"}, {"frequency_cm-1": 366, "symmetry": "B1 (∥ c)", "relative_intensity": 2, "raman_active": true, "kinetic_energy": "O 68%, P 19%"}, {"frequency_cm-1": 370, "symmetry": "A", "relative_intensity": null, "raman_active": true, "kinetic_energy": "O 82%"}, {"frequency_cm-1": 379, "symmetry": "B2 (∥ b)", "relative_intensity": 0, "raman_active": true, "kinetic_energy": "O 86%"}, {"frequency_cm-1": 383, "symmetry": "B1 (∥ c)", "relative_intensity": 1, "raman_active": true, "kinetic_energy": "O 83%"}, {"frequency_cm-1": 383, "symmetry": "B3 (∥ a)", "relative_intensity": 0, "raman_active": true, "kinetic_energy": "O 54%, P 32%"}, {"frequency_cm-1": 388, "symmetry": "A", "relative_intensity": null, "raman_active": true, "kinetic_energy": "O 85%"}, {"frequency_cm-1": 389, "symmetry": "B2 (∥ b)", "relative_intensity": 0, "raman_active": true, "kinetic_energy": "O 77%, P 19%"}, {"frequency_cm-1": 404, "symmetry": "B2 (∥ b)", "relative_intensity": 12, "raman_active": true, "kinetic_energy": "O 76%"}, {"frequency_cm-1": 407, "symmetry": "B3 (∥ a)", "relative_intensity": 2, "raman_active": true, "kinetic_energy": "O 90%"}, {"frequency_cm-1": 421, "symmetry": "B1 (∥ c)", "relative_intensity": 12, "raman_active": true, "kinetic_energy": "O 62%, P 26%"}, {"frequency_cm-1": 424, "symmetry": "B2 (∥ b)", "relative_intensity": 0, "raman_active": true, "kinetic_energy": "O 73%, P 24%"}, {"frequency_cm-1": 426, "symmetry": "B3 (∥ a)", "relative_intensity": 0, "raman_active": true, "kinetic_energy": "O 63%, P 25%"}, {"frequency_cm-1": 427, "symmetry": "B3 (∥ a)", "relative_intensity": 1, "raman_active": true, "kinetic_energy": "O 83%"}, {"frequency_cm-1": 438, "symmetry": "A", "relative_intensity": null, "raman_active": true, "kinetic_energy": "O 92%"}, {"frequency_cm-1": 452, "symmetry": "B1 (∥ c)", "relative_intensity": 0, "raman_active": true, "kinetic_energy": "O 54%, P 35%"}, {"frequency_cm-1": 456, "symmetry": "B2 (∥ b)", "relative_intensity": 2, "raman_active": true, "kinetic_energy": "O 59%, P 24%, Be 17%"}, {"frequency_cm-1": 465, "symmetry": "A", "relative_intensity": null, "raman_active": true, "kinetic_energy": "O 71%, P 20%"}, {"frequency_cm-1": 472, "symmetry": "B2 (∥ b)", "relative_intensity": 8, "raman_active": true, "kinetic_energy": "O 74%, P 23%"}, {"frequency_cm-1": 473, "symmetry": "B1 (∥ c)", "relative_intensity": 5, "raman_active": true, "kinetic_energy": "O 72%, P 27%"}, {"frequency_cm-1": 476, "symmetry": "B3 (∥ a)", "relative_intensity": 65, "raman_active": true, "kinetic_energy": "O 65%, P 26%"}, {"frequency_cm-1": 479, "symmetry": "A", "relative_intensity": null, "raman_active": true, "kinetic_energy": "O 80%, P 16%"}, {"frequency_cm-1": 498, "symmetry": "A", "relative_intensity": null, "raman_active": true, "kinetic_energy": "O 74%, P 22%"}, {"frequency_cm-1": 513, "symmetry": "B2 (∥ b)", "relative_intensity": 26, "raman_active": true, "kinetic_energy": "O 67%, P 21%"}, {"frequency_cm-1": 520, "symmetry": "B3 (∥ a)", "relative_intensity": 0, "raman_active": true, "kinetic_energy": "O 79%, P 15%"}, {"frequency_cm-1": 521, "symmetry": "B1 (∥ c)", "relative_intensity": 2, "raman_active": true, "kinetic_energy": "O 67%, Be 17%, P 16%"}, {"frequency_cm-1": 523, "symmetry": "A", "relative_intensity": null, "raman_active": true, "kinetic_energy": "O 81%"}, {"frequency_cm-1": 546, "symmetry": "B2 (∥ b)", "relative_intensity": 4, "raman_active": true, "kinetic_energy": "O 75%, P 21%"}, {"frequency_cm-1": 564, "symmetry": "B3 (∥ a)", "relative_intensity": 0, "raman_active": true, "kinetic_energy": "O 57%, P 24%, Be 19%"}, {"frequency_cm-1": 573, "symmetry": "B1 (∥ c)", "relative_intensity": 27, "raman_active": true, "kinetic_energy": "O 60%, P 32%"}, {"frequency_cm-1": 640, "symmetry": "B2 (∥ b)", "relative_intensity": 0, "raman_active": true, "kinetic_energy": "O 36%, Be 33%, P 31%"}, {"frequency_cm-1": 646, "symmetry": "B3 (∥ a)", "relative_intensity": 0, "raman_active": true, "kinetic_energy": "O 42%, Be 36%, P 21%"}, {"frequency_cm-1": 658, "symmetry": "B1 (∥ c)", "relative_intensity": 1, "raman_active": true, "kinetic_energy": "Be 44%, P 32%, O 23%"}, {"frequency_cm-1": 664, "symmetry": "A", "relative_intensity": null, "raman_active": true, "kinetic_energy": "Be 48%, O 34%, P 18%"}, {"frequency_cm-1": 680, "symmetry": "A", "relative_intensity": null, "raman_active": true, "kinetic_energy": "Be 47%, O 28%, P 26%"}, {"frequency_cm-1": 694, "symmetry": "B2 (∥ b)", "relative_intensity": 36, "raman_active": true, "kinetic_energy": "Be 62%, P 21%, O 18%"}, {"frequency_cm-1": 695, "symmetry": "B3 (∥ a)", "relative_intensity": 9, "raman_active": true, "kinetic_energy": "Be 58%, O 22%, P 20%"}, {"frequency_cm-1": 713, "symmetry": "A", "relative_intensity": null, "raman_active": true, "kinetic_energy": "O 39%, P 37%, Be 23%"}, {"frequency_cm-1": 734, "symmetry": "B1 (∥ c)", "relative_intensity": 0, "raman_active": true, "kinetic_energy": "Be 59%, P 24%, O 17%"}, {"frequency_cm-1": 738, "symmetry": "B3 (∥ a)", "relative_intensity": 27, "raman_active": true, "kinetic_energy": "Be 55%, P 27%, O 17%"}, {"frequency_cm-1": 743, "symmetry": "B2 (∥ b)", "relative_intensity": 0, "raman_active": true, "kinetic_energy": "Be 57%, O 23%, P 20%"}, {"frequency_cm-1": 746, "symmetry": "B1 (∥ c)", "relative_intensity": 36, "raman_active": true, "kinetic_energy": "Be 68%, P 19%"}, {"frequency_cm-1": 754, "symmetry": "A", "relative_intensity": null, "raman_active": true, "kinetic_energy": "Be 71%, O 16%"}, {"frequency_cm-1": 769, "symmetry": "A", "relative_intensity": null, "raman_active": true, "kinetic_energy": "P 44%, Be 32%, O 24%"}, {"frequency_cm-1": 793, "symmetry": "B3 (∥ a)", "relative_intensity": 0, "raman_active": true, "kinetic_energy": "P 35%, Be 34%, O 31%"}, {"frequency_cm-1": 794, "symmetry": "B2 (∥ b)", "relative_intensity": 0, "raman_active": true, "kinetic_energy": "Be 46%, P 32%, O 22%"}, {"frequency_cm-1": 797, "symmetry": "B1 (∥ c)", "relative_intensity": 0, "raman_active": true, "kinetic_energy": "P 61%, O 28%"}, {"frequency_cm-1": 811, "symmetry": "B2 (∥ b)", "relative_intensity": 0, "raman_active": true, "kinetic_energy": "P 50%, O 36%"}, {"frequency_cm-1": 814, "symmetry": "B3 (∥ a)", "relative_intensity": 6, "raman_active": true, "kinetic_energy": "P 51%, O 26%, Be 23%"}, {"frequency_cm-1": 818, "symmetry": "B1 (∥ c)", "relative_intensity": 4, "raman_active": true, "kinetic_energy": "P 40%, O 40%, Be 20%"}, {"frequency_cm-1": 929, "symmetry": "B1 (∥ c)", "relative_intensity": 34, "raman_active": true, "kinetic_energy": "O 84%", "motion": "stretches P–O"}, {"frequency_cm-1": 967, "symmetry": "B2 (∥ b)", "relative_intensity": 4, "raman_active": true, "kinetic_energy": "O 74%, P 21%", "motion": "stretches P–O"}, {"frequency_cm-1": 1001, "symmetry": "B3 (∥ a)", "relative_intensity": 100, "raman_active": true, "kinetic_energy": "O 79%, P 20%", "motion": "stretches P–O"}, {"frequency_cm-1": 1033, "symmetry": "A", "relative_intensity": null, "raman_active": true, "kinetic_energy": "O 73%, P 24%", "motion": "stretches P–O"}, {"frequency_cm-1": 1073, "symmetry": "B1 (∥ c)", "relative_intensity": 0, "raman_active": true, "kinetic_energy": "O 77%, P 21%", "motion": "stretches P–O"}, {"frequency_cm-1": 1077, "symmetry": "B3 (∥ a)", "relative_intensity": 0, "raman_active": true, "kinetic_energy": "O 75%, P 23%", "motion": "stretches P–O"}, {"frequency_cm-1": 1104, "symmetry": "A", "relative_intensity": null, "raman_active": true, "kinetic_energy": "O 73%, P 27%", "motion": "stretches P–O"}, {"frequency_cm-1": 1108, "symmetry": "B2 (∥ b)", "relative_intensity": 78, "raman_active": true, "kinetic_energy": "O 72%, P 27%", "motion": "stretches P–O"}, {"frequency_cm-1": 1158, "symmetry": "A", "relative_intensity": null, "raman_active": true, "kinetic_energy": "O 91%", "motion": "stretches P–O"}, {"frequency_cm-1": 1165, "symmetry": "B3 (∥ a)", "relative_intensity": 16, "raman_active": true, "kinetic_energy": "O 86%", "motion": "stretches P–O"}, {"frequency_cm-1": 1175, "symmetry": "B2 (∥ b)", "relative_intensity": 23, "raman_active": true, "kinetic_energy": "O 89%", "motion": "stretches P–O"}, {"frequency_cm-1": 1189, "symmetry": "A", "relative_intensity": null, "raman_active": true, "kinetic_energy": "O 83%", "motion": "stretches P–O"}, {"frequency_cm-1": 1226, "symmetry": "B1 (∥ c)", "relative_intensity": 14, "raman_active": true, "kinetic_energy": "O 77%, P 22%", "motion": "stretches P–O"}, {"frequency_cm-1": 1239, "symmetry": "B2 (∥ b)", "relative_intensity": 7, "raman_active": true, "kinetic_energy": "O 76%, P 20%", "motion": "stretches P–O"}, {"frequency_cm-1": 1245, "symmetry": "B3 (∥ a)", "relative_intensity": 0, "raman_active": true, "kinetic_energy": "O 75%, P 22%", "motion": "stretches P–O"}, {"frequency_cm-1": 1257, "symmetry": "A", "relative_intensity": null, "raman_active": true, "kinetic_energy": "O 74%, P 26%", "motion": "stretches P–O"}, {"frequency_cm-1": 1271, "symmetry": "B1 (∥ c)", "relative_intensity": 15, "raman_active": true, "kinetic_energy": "O 58%, P 42%", "motion": "stretches P–O"}, {"frequency_cm-1": 1285, "symmetry": "B3 (∥ a)", "relative_intensity": 17, "raman_active": true, "kinetic_energy": "O 61%, P 38%", "motion": "stretches P–O"}, {"frequency_cm-1": 1290, "symmetry": "B2 (∥ b)", "relative_intensity": 24, "raman_active": true, "kinetic_energy": "O 58%, P 41%", "motion": "stretches P–O"}, {"frequency_cm-1": 1304, "symmetry": "B1 (∥ c)", "relative_intensity": 40, "raman_active": true, "kinetic_energy": "O 61%, P 38%", "motion": "stretches P–O"}, {"frequency_cm-1": 1316, "symmetry": "A", "relative_intensity": null, "raman_active": true, "kinetic_energy": "O 64%, P 36%", "motion": "stretches P–O"}, {"frequency_cm-1": 1336, "symmetry": "B1 (∥ c)", "relative_intensity": 25, "raman_active": true, "kinetic_energy": "O 64%, P 36%", "motion": "stretches P–O"}, {"frequency_cm-1": 1385, "symmetry": "B2 (∥ b)", "relative_intensity": 3, "raman_active": true, "kinetic_energy": "O 63%, P 37%", "motion": "stretches P–O"}, {"frequency_cm-1": 1406, "symmetry": "B3 (∥ a)", "relative_intensity": 9, "raman_active": true, "kinetic_energy": "O 61%, P 39%", "motion": "stretches P–O"}]}, "structure": {"cell": {"a": 10.16, "b": 9.907, "c": 9.063}, "sites": [["Be", "8c", 0.0948, 0.2391, 0.0432], ["P", "4a", 0.9123, 0, 0], ["P", "4b", 0, 0.4446, 0.25], ["P", "8c", 0.2332, 0.3778, 0.7899], ["O", "8c", 0.015, 0.1295, 0.5085], ["O", "8c", 0.0242, 0.3713, 0.1098], ["O", "8c", 0.1173, 0.4559, 0.7112], ["O", "8c", 0.1834, 0.2829, 0.9034], ["O", "8c", 0.1867, 0.0002, 0.3632], ["O", "8c", 0.1856, 0.1795, 0.1706]], "relaxed_in": "r²SCAN", "starting_structure": "a measured one from the Crystallography Open Database"}, "ground_state": {"method": "r²SCAN", "program": "dft", "energy_above_hull_meV_per_atom": 11, "magnetic_order": "none"}, "notes_on_the_results": {"notes": ["The Born charges, as means over directions and each element's atoms, are 2.24 for Be, 3.60 for P and −1.57 for O. A line's dipole needn't follow from the mean Born charges, since their principal values run from 2.87 to 4.11 for P and from −3.33 to −0.81 for O.", "The lowest vibration at Γ, at 27i cm⁻¹, is too near zero to tell whether the crystal would distort.", "The remaining notes are on the crystal's structure and ground state.", "The crystal lies 11 meV per atom above another structure of this formula, a measured one (COD 1007017) in space group P2_1/c."]}, "run_times": {"this_property": ["r²SCAN DFPT Γ-point phonons, permittivity and Born charges with their ground state (36 atoms, 32 k-points, further k-points of its own for the field's response): 93 s on 16 vCPUs (AMD EPYC)."]}}